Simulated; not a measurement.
{"formula": "EuGa2Se4", "space_group": "Cccm", "property": "Mössbauer parameters", "of": {"nucleus": "151Eu"}, "method": {"name": "r²SCAN+rVV10", "program": "dft", "known_error": "In our tests its isomer shifts missed 26 measured ones by 1.3 mm/s on average, of a range of 14."}, "notes": ["The parameters are for atoms at rest. Velocities are for the γ ray of 21.54 keV. The coupling is eQVzz, for the ground level's tabulated quadrupole moment Q of +903 mb (Stone, IAEA, INDC(NDS)-0833, 2021).", "The isomer shift is against EuF₃, from the density at the nucleus by a straight line that is fitted to the measured shifts of 26 sites. It spreads the shifts of Eu(II) about half as widely again as they are measured. For Eu(III) it has held only in oxides and a fluoride. Beside Cl and Br, r²SCAN left that ion partly divalent, and its shift 4 mm/s too low. We haven't compared this nucleus's calculated couplings with measured ones.", "Spin–orbit coupling is left out, which can move the gradients at and beside Eu. In our tests it moved some heavy elements' by next to nothing, and Bi's in Bi₂Se₃ by over half.", "The gradients are those of the magnetic state, whose order, uneven filling of the orbitals or slight distortion can give a site a gradient or an asymmetry that the structure's symmetry forbids.", "The remaining notes are on the crystal's structure and ground state.", "A real form can lie above another if it is made at high pressure or temperature. DFT can also misrank two forms, as r²SCAN puts rutile above anatase, and hcp Co above bcc.", "r²SCAN can make the volume of a compound of divalent Eu 5% too small.", "r²SCAN puts europium's filled 4f states too high, so the real gap may be much wider than r²SCAN's.", "r²SCAN+rVV10 can choose the wrong magnetic order, or give one to a crystal that really has none."], "caution": "The crystal's structure or ground state is in some doubt; see the notes after the results.", "values": {"sites": {"Eu": {"isomer_shift_mm_per_s": -13.4, "quadrupole_coupling_mm_per_s": 6.57, "Vzz_1e21_V_per_m2": 5.23, "asymmetry": 0.6, "Vzz_axis": "along a"}}}, "structure": {"cell": {"a": 6.267, "b": 10.717, "c": 10.775}, "sites": [["Eu", "4a", 0, 0, 0.25], ["Ga", "8l", 0.0014, 0.2615, 0], ["Se", "8k", 0.25, 0.25, 0.1717], ["Se", "8l", 0.2337, 0.9213, 0]], "relaxed_in": "r²SCAN+rVV10", "starting_structure": "a calculated one from the Materials Project"}, "ground_state": {"method": "r²SCAN+rVV10", "program": "dft", "energy_above_hull_meV_per_atom": 7, "magnetic_order": "antiferromagnetic", "kind_of_order_is_decided_in_this_method": false}, "notes_on_the_results": {"notes": ["No hyperfine field is given, since in our tests at Eu and Gd its contact part was 3 to 8 times the whole measured field.", "The remaining notes are on the crystal's structure and ground state.", "The crystal lies 7 meV per atom above another structure of this formula, a measured one (COD 1537039) in space group Fddd.", "The magnetic order is undecided, since the lowest states are too close to rank with confidence."]}, "run_times": {"this_property": ["r²SCAN+rVV10 single point with electric field gradients, 2 runs (28 atoms, spin-polarised): 59 s (72 k-points) and 97 s (160 k-points) on 16 vCPUs (AMD EPYC)."]}}